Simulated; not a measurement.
{"formula": "AgHg2GaS4", "space_group": "I-42m", "property": "doping limits", "method": {"name": "r²SCAN supercells of the charged native defects, at one k-point, corrected for their size, and set against HSE06's band edges", "program": "VASP 6.6.1, with our DFT code for the band edges and the permittivity, and pydefect 0.10.1 for the correction", "known_error": "Where two crystals' limits differed by 0.75 eV or more, the one with the lower value had reached the higher measured carrier density in 26 of 26 p-type pairs, mostly against three oxides, and 36 of 47 n-type ones, and in wide gaps the limits can be too hopeful by 0.7 eV or more."}, "notes": ["The limits are from vacancies of Ag, Hg, Ga and S; interstitial Ag, Hg, Ga and S; the antisites S on Ag, S on Hg, S on Ga, Ag on S, Hg on S, Hg on Ag, Ga on S, Ga on Ag, Ga on Hg, Ag on Hg, Ag on Ga and Hg on Ga. Net charges are in brackets, with any spin. With its electrons paired, each is taken at its usual charges, or, if it has none, at growing charges of both signs, up to one that is too great for it, and beyond 4 only as far as its ions' full charges lead. Unpaired electrons are tried where one of those states has a level for them. A listed state needn't be the defect's stable one anywhere in the gap, and at a high charge may include carriers that the host traps beside it. The supercell has 48 atoms, and its images lie 10.8 Å apart. There, at one mean-value k-point, away from Γ, VASP relaxed 75 defect structures with PBEsol, and then, with r²SCAN, each defect's best at each charge that it held. A relaxation stops, often at its first step in the second functional, once it is predicted to gain under 4 meV more in the first or 8 meV in the second, and that gain is counted. One that runs out of steps may have up to 50 meV left. The size correction (after Kumagai and Oba) uses a static permittivity of 13.5 to 19.1 by axis, from our DFT code's perturbation theory with r²SCAN. That functional gives this crystal a direct gap of only 0.53 eV, so the permittivity is a rough one, from a coarse k-mesh that avoids the points of high symmetry.", "A limit is the Fermi level at which the first of these native defects costs nothing, and says nothing of whether a dopant dissolves or is shallow.", "The remaining notes are on the crystal's structure and ground state.", "r²SCAN puts Cu's and Ag's filled d levels too high, so such a compound's gap is typically 0.6 to 1.1 eV too narrow, and can close."], "values": {"host_band_gap_eV": 1.19, "p_type_limit_above_valence_band_eV": 0.52, "n_type_limit_below_conduction_band_eV": -0.18, "growth_for_these_limits": "the best for each doping"}, "structure": {"cell": {"a": 5.841, "c": 11.124}, "sites": [["Ag", "2a", 0, 0, 0], ["Hg", "4d", 0, 0.5, 0.25], ["Ga", "2b", 0, 0, 0.5], ["S", "8i", 0.2304, 0.2304, 0.3856]], "relaxed_in": "r²SCAN", "starting_structure": "a calculated one, made by putting other elements into a structure from the Materials Project or the Crystallography Open Database and relaxing it with the learned potential PET-OMat"}, "ground_state": {"method": "r²SCAN", "program": "our DFT code", "energy_above_hull_meV_per_atom": 18, "magnetic_order": "none"}, "notes_on_the_results": {"notes": ["Aligned by the mean electrostatic potential, HSE06's valence-band top lies 0.43 eV below r²SCAN's, and its conduction-band bottom 0.24 eV above r²SCAN's, whose gap is 0.52 eV with the supercell's settings. These values leave out spin–orbit coupling, which hardly changes the ground state's gap. The chemical potentials are bounded by the crystal's competing phases, calculated in our DFT code with r²SCAN at 0 K. Any lower form of its own formula is ignored. These energies put the crystal 18 meV per atom above its competing phases of other formulas, which is within the functional's error, so it is taken as level with them, which narrows the chemical potentials' range or fixes them.", "p-type limit: 0.52 eV, counted from the valence-band top into the gap. With the Fermi level there, Hg on Ag (+) costs nothing. This is with chemical potentials, counted from the elements at 0 K, of −0.18 eV for Ag, −0.45 eV for Hg, −2.29 eV for Ga and −0.03 eV for S, in equilibrium with solid HgS from the Materials Project, solid AgGaS₂ from the Materials Project, solid AgS₂ (structure by analogy) and solid Ag₂HgS₂ from Alexandria. The limit depends on how stable solid AgS₂ and solid Ag₂HgS₂ really are, for which only a predicted structure was used.", "In that growth, with the Fermi level at the valence-band top, the formation energies, in the order in which the donors would pin it, are −0.52 eV for Hg on Ag (+), −0.48 eV for Ga on Hg (+), −0.33 eV for Ga on Ag (2+), −0.45 eV for interstitial Ga (3+), 0.21 eV for the S vacancy (2+), 0.23 eV for interstitial Hg (2+), 0.24 eV for Hg on S (2+), 0.13 eV for interstitial Ag (+), 0.61 eV for Ag on S (3+), 0.89 eV for S on Ga (3+), 0.80 eV for S on Hg (2+), 1.06 eV for S on Ga (2+, spin 1/2), 0.64 eV for S on Ag (+), 2.33 eV for Ga on S (3+), 1.67 eV for interstitial Ga (2+, spin 1/2), 1.07 eV for S on Hg (+, spin 1/2), 1.30 eV for Ag on S (+), 3.19 eV for Ga on S (2+, spin 1/2), 1.73 eV for S on Ga (+), 2.69 eV for interstitial Ga (+) and 3.60 eV for Ga on S (+). Hg on Ag (+) has 4 S at 2.58 Å, where Ag had 4 S at 2.56 Å.", "n-type limit: −0.18 eV, counted from the conduction-band bottom into the gap, and so inside the band. Only with the Fermi level there would the Ag vacancy (−) and Ag on Hg (−) cost nothing. By HSE06's edges that is too near the edge to tell whether n-type doping is hindered. This is with chemical potentials, counted from the elements at 0 K, of −0.11 eV for Ag, 0.00 eV for Hg, −1.46 eV for Ga and −0.48 eV for S, in equilibrium with elemental Hg, solid HgS from the Materials Project and solid AgGaS₂ from the Materials Project.", "In that growth, with the Fermi level at the conduction-band bottom, the formation energies, in the order in which the acceptors would pin it, are 0.18 eV for the Ag vacancy (−), 0.18 eV for Ag on Hg (−), 0.80 eV for the Hg vacancy (2−), 0.64 eV for Hg on Ga (−), 1.38 eV for Ag on Ga (2−), 2.19 eV for the Ga vacancy (3−), 1.72 eV for the S vacancy (2−), 2.28 eV for the Ga vacancy (2−, spin 1/2), 3.97 eV for Ag on S (3−), 1.53 eV for Ag on Ga (−, spin 1/2), 1.54 eV for the S vacancy (−, spin 1/2), 3.26 eV for Ag on S (2−, spin 1/2), 3.38 eV for interstitial S (2−), 1.83 eV for the Hg vacancy (−, spin 1/2), 5.74 eV for Ga on S (3−), 4.46 eV for Ga on S (2−, spin 1/2), 2.39 eV for Hg on S (−, spin 1/2), 2.42 eV for Ag on S (−), 3.28 eV for interstitial S (−, spin 1/2) and 3.38 eV for Ga on S (−). Where a defect costs more at a greater charge, by these energies it never takes that charge with the Fermi level in the gap. For Hg on S (2−) there is only a rough estimate from PBEsol, by which it would pin the Fermi level later. Around the Ag vacancy (−), its 4 nearest S (at first 2.56 Å away) move about 0.15 Å inwards.", "S on Ag (3+), S on Ag (2+), S on Hg (4+), S on Hg (3+), Hg on S (4+), Hg on S (3+), Ga on S (5+) and Ga on S (4+) are left out, since each doesn't hold that charge here, and takes electrons from the valence band or from distant atoms. Hg on S (4−), Hg on S (3−) and Ga on Hg (−) are left out, since each doesn't hold that charge here, and gives electrons to the conduction band or to distant atoms. Whether a defect holds a charge was tested only in PBEsol or r²SCAN, so a state that is left out might be held with the Fermi level between r²SCAN's band edge and HSE06's. The n-type limit lies beyond r²SCAN's own band edge, so such a state could pin the Fermi level sooner. A hole or an electron in a wide orbital that is made of a band's own states is taken to move with that band's edge from r²SCAN to HSE06. The formation energies above include that change, which is 0.43 eV for the Hg vacancy (−, spin 1/2), 0.49 eV for Ga on S (3−) and 0.24 eV for Ga on S (2−, spin 1/2)."]}, "run_times": {"this_property": ["Our DFT code, HSE06 single point with band energies (8 atoms, 75 k-points, bands at 1 k-point): 32 s on 16 vCPUs (AMD EPYC).", "Our DFT code, r²SCAN single point with band energies (8 atoms, 5×5×5 k-mesh, bands at 4 k-points): 8 s on 4 vCPUs (AMD EPYC).", "Our DFT code, r²SCAN DFPT permittivity and Born charges with their ground state (8 atoms, 75 k-points): 8.0 min on 4 vCPUs (AMD EPYC).", "Our DFT code, r²SCAN DFPT Γ-point phonons with their ground state (8 atoms, 75 k-points): 7.8 min on 16 vCPUs (AMD EPYC).", "pydefect, finite-size charge corrections, 118 runs: 2 to 3 s each on 4 vCPUs, summing to 4.0 min.", "Its runs, timed or not, include those on the perfect crystal, and any on an element, but not those behind its hull of competing phases."]}}